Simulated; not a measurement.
{"formula": "Cu2Au4Zn3", "space_group": "C2/m", "property": "electric field gradients and quadrupole couplings", "method": {"name": "r²SCAN", "program": "dft", "known_error": "These runs use's own PAW data, which differ from the ground state's."}, "notes": ["The gradients are for atoms at rest. Vzz is the tensor's principal value of largest size. A coupling is the size of eQVzz/h, for the isotope's tabulated quadrupole moment Q (Stone, IAEA, INDC(NDS)-0833, 2021). A site's number counts its element's sites in the structure's order.", "Spin–orbit coupling is left out, which can move the gradients at and beside Au. In our tests it moved some heavy elements' by next to nothing, and Bi's in Bi₂Se₃ by over half."], "caution": "Some of these results are doubtful; see the notes after them.", "structure": {"cell": {"a": 8.719, "b": 3.899, "c": 8.297, "beta": 107.35}, "sites": [["Cu", "4i", 0.3207, 0, 0.7729], ["Au", "4i", 0.0227, 0, 0.335], ["Au", "4i", 0.3372, 0, 0.1123], ["Zn", "2a", 0, 0, 0], ["Zn", "4i", 0.3382, 0, 0.4424]], "relaxed_in": "r²SCAN", "starting_structure": "a calculated one from the Alexandria database"}, "values": {"sites": {"Cu": {"Vzz_1e21_V_per_m2": 2.21, "asymmetry": 0.6, "isotope": "63Cu", "quadrupole_coupling_size_MHz": 11.8, "highest_NQR_line_MHz": 6.22}, "Au1": {"Vzz_1e21_V_per_m2": -1.22, "asymmetry": 0.4, "Vzz_axis": "at 25° to its shortest bond (to Zn)", "isotope": "197Au", "quadrupole_coupling_size_MHz": 16.1, "highest_NQR_line_MHz": 8.28}, "Au2": {"Vzz_1e21_V_per_m2": 8.57, "asymmetry": 0.11, "Vzz_axis": "at 46° to its shortest bond (to Cu)", "isotope": "197Au", "quadrupole_coupling_size_MHz": 113, "highest_NQR_line_MHz": 56.8}, "Zn1": {"Vzz_1e21_V_per_m2": -1.58, "asymmetry": 0.14, "isotope": "67Zn", "quadrupole_coupling_size_MHz": 4.67, "highest_NQR_line_MHz": 1.4}, "Zn2": {"Vzz_1e21_V_per_m2": -1.82, "asymmetry": 0.06, "isotope": "67Zn", "quadrupole_coupling_size_MHz": 5.37, "highest_NQR_line_MHz": 1.61}}}, "ground_state": {"method": "r²SCAN", "program": "dft", "energy_above_hull_meV_per_atom": 15, "magnetic_order": "none"}, "notes_on_the_results": {"notes": ["At Au1, a coarser mesh of k-points changes the gradient by 20%.", "By Löwdin's projections in the DFT code, Au1's d orbitals hold 9.76 electrons, and dxy + dx²−y² − (dxz + dyz)/2 − dz² is +0.01, with z along the axis of Vzz; Au2's d orbitals hold 9.76 electrons, and dxy + dx²−y² − (dxz + dyz)/2 − dz² is −0.02, with z along the axis of Vzz. These counts move charge from anions to cations, so they compare only between sites with like neighbours, and to about 0.03 electron. A positive imbalance makes Vzz more positive, but uneven p orbitals, which aren't counted, often outweigh it.", "The gradient at Au1 and Au2 is less sure than the known error says. Those of linear gold(I) were 11 to 38% too small, and those of square-planar gold(III) up to 1.9 mm/s off, most of all where the measured one is near zero.", "At Cu, Zn1 and Zn2, a coarser mesh of k-points may change the gradient by up to a quarter, or by 0.04 × 10²¹ V/m² where it is small."]}, "run_times": {"this_property": ["r²SCAN single point with electric field gradients (9 atoms, 3,072 k-points): 2.0 min on 16 vCPUs (Intel Xeon).", "r²SCAN single point with electric field gradients on a coarser k-mesh as a check (9 atoms, 1,512 k-points): 2.1 min on 4 vCPUs (Intel Xeon).", "r²SCAN single point (9 atoms, 675 k-points): 15 s on 16 vCPUs (AMD EPYC).", "Together these used 45 vCPU-minutes."]}}